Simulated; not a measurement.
{"series": "CHCHCCHCCH*, on the clean faces of conductors", "what_changes": "the face", "about": "These values are gathered from the members' own records, and the series may have further members that aren't given here. A pair of members is compared in the methods that have both. The methods disagree on it if two put it in opposite orders, each by more than any stated margin, and it's otherwise too close to tell if one is within that margin. Signs are counted likewise. A percentage is null where the mean size is within the margin. Agreement between methods doesn't show that they're right.", "quantities": [{"quantity": "the energy of 6 CH4(g) → CHCHCCHCCH* + 10 H2(g), in eV", "methods_and_checks": ["Plane-wave PAW DFT. rev-vdW-DF2 made the structures and vibrations, from starts that learned potentials proposed, and r²SCAN+rVV10, optB88-vdW and RPBE are single points on those structures. optB88-vdW is close kin to rev-vdW-DF2, so their agreement shows little, and RPBE has no dispersion, so it binds large fragments too weakly. A star marks what is adsorbed. Each fragment is alone in its cell on a clean face, where a film that grows is crowded and rough. Energies are electronic, with no zero-point energy unless they say so. Against 9 binding energies of H, O and small molecules on Ru, Rh and Ir, derived from measurements, the mean absolute error was 0.33 eV (29% of the mean size) in rev-vdW-DF2, 0.49 (43%) in r²SCAN+rVV10, 0.33 (29%) in optB88-vdW and 0.29 (25%) in RPBE. In rev-vdW-DF2, all of them were too strong. RPBE's error is mostly that of NH₃ and two alkanes, which it binds too weakly or not at all. In rev-vdW-DF2, 7 differences between them of over 0.2 eV (0.61 on average) were 25% off, and 100% had the right sign. So rev-vdW-DF2 missed our pass mark (0.2 eV and 25%, with differences under 50% off and 85% right in sign). Trends between faces are barely tested. No measured case had a halogen, a precursor or a large ligand, or was on Mo or a compound."], "members": [{"member": "Ir(100)", "rev-vdW-DF2": 4.42, "r²SCAN+rVV10": 4.89, "optB88-vdW": 4.67, "RPBE": 6.68}, {"member": "Rh(100)", "rev-vdW-DF2": 4.99, "r²SCAN+rVV10": 5.48, "optB88-vdW": 5.18, "RPBE": 7.32}], "agreement": {"margin": 0.05, "all methods but RPBE": {"on_each_member's_sign": {"agree": 2, "disagree": 0}, "on_each_pair's_order": {"agree": 1, "disagree": 0}}, "all methods": {"on_each_member's_sign": {"agree": 2, "disagree": 0}, "on_each_pair's_order": {"agree": 1, "disagree": 0}}, "r²SCAN+rVV10 against rev-vdW-DF2": {"on_each_member's_sign": {"agree": 2, "disagree": 0}, "on_each_pair's_order": {"agree": 1, "disagree": 0}, "mean_difference": 0.48, "mean_absolute_difference_as_percent_of_the_mean_size": 10.2, "mean_absolute_difference_in_changes_between_members_as_percent_of_their_mean_size": 3.5}, "optB88-vdW against rev-vdW-DF2": {"on_each_member's_sign": {"agree": 2, "disagree": 0}, "on_each_pair's_order": {"agree": 1, "disagree": 0}, "mean_difference": 0.22, "mean_absolute_difference_as_percent_of_the_mean_size": 4.7, "mean_absolute_difference_in_changes_between_members_as_percent_of_their_mean_size": 10.5}, "RPBE against rev-vdW-DF2": {"on_each_member's_sign": {"agree": 2, "disagree": 0}, "on_each_pair's_order": {"agree": 1, "disagree": 0}, "mean_difference": 2.29, "mean_absolute_difference_as_percent_of_the_mean_size": 48.8, "mean_absolute_difference_in_changes_between_members_as_percent_of_their_mean_size": 12.3}}}]}